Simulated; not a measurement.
{"material": "amorphous SiO₂/largely crystalline HfO₂ with an oxide layer of 75% P and 25% Zr", "family": "dipole layers between amorphous silica and largely crystalline hafnia", "design": {"dopant": "Zr", "codopant": "P", "share": 75}, "added_cations_1e14_per_cm2": {"P": 5.44, "Zr": 1.81}, "method": "Learned potentials made this structure. NEP89 quenched the two films, and PET-MAD relaxed them, and then, with every mass set to 25 u, melted the middle of the stack at 5000 K, held it at 3200 K for 4.5 ps, cooled it to 1400 K in 9 ps and then to 100 K, and relaxed it. r²SCAN at 500 eV (PAW, Γ point, dipole correction) then relaxed it for up to 12 steps, towards 0.12 eV/Å. Atoms tagged 0 stayed where the potentials put them, and those tagged 2 moved as one body. The undoped stacks' and crystalline oxides' values were calculated beforehand in the DFT code, with the same PAW files. A threshold shift is the vacuum step of a blank, which is the same stack with a layer of HfO₂, less this stack's. In trials with P alone, no chain of bonds joined the silica to the hafnia in 3 of 16 cells. The shift of such a cell is that of two separate faces with the oxide between them, and not of a bonded gate stack.", "check_against_measurements": "This method missed its check: for six elements, differences between mean shifts were 0.32 V off, where 0.25 was allowed and predicting no change gives 0.44. That supports a large change's direction, and not its size. The other quantities are unchecked. No measured shift was compared for P. No measured shift was compared for Zr.", "limits": "There is no silicon channel, gate metal or fixed charge, and the layer was put at the interface by hand. The potentials have no explicit long-range electrostatics. PET-MAD's energies favour large dipoles more than r²SCAN's do, so it probably exaggerates differences between layers. The slab's free faces can set its gap. The melt's height is fixed by an assumed volume for each oxide, which the added thickness mostly repeats.", "note": "This is one small glass. Its step scatters from glass to glass by 0.6 to 1.2 V, depending on the layer, so only the mean of many is a prediction. A state's shares are as the DFT code divides it among the atoms, and another division would give other shares.", "zero_of_the_shifts": "The blank only adds HfO₂ to HfO₂, which should shift nothing, yet its vacuum step lies 0.26 ± 0.05 V from that of the stack with no layer, for an unknown cause. So the zero of these shifts is unsure by about that much, and those from the blank were mostly more negative than the measured ones.", "threshold_shift_of_all_cells_V": {"mean": -0.471, "standard_error": 0.108, "cells": 128, "mean_from_the_stack_with_no_layer": -0.206}, "r2SCAN": {"vacuum_step_hafnia_less_silica_eV": -1.899, "slab_gap_eV": 3.737, "highest_filled_state_shares": {"O": 0.93, "Si": 0.0, "Hf": 0.02, "P": 0.06, "Zr": 0.0}, "lowest_empty_state_shares": {"O": 0.39, "Si": 0.0, "Hf": 0.61, "P": 0.0, "Zr": 0.0}, "threshold_shift_V": 1.165, "largest_force_left_eV_per_angstrom": 0.175, "dopants": {"P": {"effective_coordination_number": 3.88, "oxygen_bond_angstrom": 1.537, "share_of_its_oxygens_on_Si": 0.04, "share_of_its_oxygens_on_Hf": 0.7}, "Zr": {"effective_coordination_number": 5.03, "oxygen_bond_angstrom": 2.053, "share_of_its_oxygens_on_Si": 0.36, "share_of_its_oxygens_on_Hf": 0.36}}, "Si_O_Si_bridges": 45, "oxygens_on_one_Si": 6, "O_O_bonds": 0}, "structure_from_the_learned_potentials": {"cell_angstrom": [10.5, 10.5, 30.0], "elements": "O O Si O O O O O O O Si O O O Si Si O O Si Si O O Si Si O O Si O Si Si O Si Si Si Si Si O Si Si O Si O Si O O O O O Si O O O O O O Si O O O O O O O Si O O Si O O O O O O Hf Hf Hf O O O Hf O O O O O Hf O O O Hf Hf Hf O O O Hf O O O O O Hf O O O O O O O Hf O O O O Hf O Hf O O Hf Hf O O O Hf O O O O O Hf O Hf Hf Hf Hf O Hf O O O Hf O Hf O O O O P O P O O O O Zr O O O O O O O O P P P O P O Zr", "tags": "101000101101001011110110100000111000111111111010111100001000001000010111221122212111221111121222212112122121221211111212211122222221111211122221111111111111111111111111111", "positions_angstrom": [[8.573, 8.906, 9.987], [10.096, 2.97, 6.057], [1.153, 10.15, 11.34], [10.276, 7.886, 8.18], [8.275, 9.634, 7.536], [0.673, 5.413, 7.298], [7.978, 4.578, 10.439], [6.567, 9.819, 5.392], [1.103, 6.194, 9.75], [1.368, 1.185, 11.916], [7.968, 6.648, 6.406], [4.908, 6.653, 16.109], [10.433, 0.871, 7.601], [6.603, 4.826, 8.398], [6.303, 7.39, 11.963], [10.237, 1.318, 6.046], [5.217, 3.024, 13.163], [8.139, 0.212, 12.024], [7.923, 1.764, 11.654], [2.144, 5.268, 10.668], [8.426, 7.992, 5.55], [3.754, 2.269, 11.044], [5.199, 2.848, 11.558], [3.906, 7.888, 7.956], [3.084, 6.515, 11.256], [9.047, 0.356, 5.422], [1.273, 0.52, 8.432], [5.052, 3.951, 6.576], [8.095, 9.594, 5.924], [8.754, 8.41, 8.488], [5.404, 4.266, 10.796], [3.528, 8.093, 11.011], [3.127, 2.752, 9.604], [2.573, 0.771, 5.892], [4.541, 2.48, 7.027], [5.128, 10.182, 6.057], [0.648, 1.394, 15.982], [1.721, 2.649, 12.674], [8.715, 9.289, 11.56], [7.706, 8.187, 12.251], [6.544, 5.096, 10.003], [4.902, 8.285, 11.881], [4.298, 2.601, 14.419], [2.821, 4.338, 9.504], [2.091, 4.074, 11.849], [2.347, 10.496, 7.328], [8.226, 2.869, 12.792], [4.578, 6.407, 7.807], [9.243, 3.638, 10.045], [10.215, 4.218, 11.188], [6.402, 6.626, 10.525], [8.874, 2.086, 10.36], [7.896, 7.128, 7.975], [5.435, 1.147, 6.739], [3.135, 2.264, 6.231], [9.962, 4.317, 7.019], [6.373, 1.835, 11.163], [4.354, 2.448, 8.633], [2.32, 7.533, 7.717], [6.473, 6.124, 6.048], [8.878, 5.3, 6.296], [1.109, 0.936, 5.211], [3.962, 8.419, 9.478], [0.96, 6.769, 8.192], [9.624, 3.639, 8.466], [4.681, 8.892, 6.942], [5.628, 5.337, 7.199], [1.849, 1.904, 9.11], [3.78, 10.468, 5.133], [10.316, 9.377, 11.913], [6.8, 0.855, 16.895], [0.951, 10.11, 9.707], [5.735, 5.632, 22.857], [6.99, 2.13, 24.438], [0.607, 1.878, 20.707], [8.777, 3.642, 19.263], [8.458, 5.635, 23.043], [5.735, 2.131, 22.856], [5.698, 0.382, 24.813], [4.284, 7.063, 14.23], [5.696, 7.387, 24.812], [1.044, 7.367, 19.55], [9.819, 7.442, 21.341], [7.012, 3.885, 20.55], [0.443, 3.883, 24.804], [9.574, 7.383, 23.331], [6.516, 3.326, 17.632], [2.82, 7.554, 17.586], [9.47, 8.803, 18.97], [5.881, 8.936, 20.667], [6.288, 1.754, 20.831], [6.992, 9.129, 24.438], [7.192, 7.235, 20.609], [3.21, 2.134, 23.052], [5.738, 9.128, 22.855], [9.572, 3.883, 23.33], [0.444, 0.382, 24.805], [8.767, 5.209, 15.049], [8.46, 9.132, 23.044], [2.493, 0.794, 17.665], [6.537, 8.584, 18.596], [4.322, 7.386, 23.342], [1.055, 6.49, 15.804], [8.139, 7.381, 24.861], [2.884, 3.883, 24.864], [4.692, 7.3, 21.288], [5.696, 3.885, 24.813], [9.827, 0.397, 21.206], [8.137, 3.883, 24.857], [1.734, 9.132, 24.438], [9.967, 3.816, 21.139], [0.442, 7.383, 24.805], [7.26, 5.83, 17.096], [5.301, 1.557, 18.935], [0.278, 5.8, 20.689], [7.662, 1.83, 19.119], [8.133, 7.41, 18.741], [0.486, 5.627, 22.848], [5.276, 6.112, 18.81], [1.736, 5.631, 24.437], [6.991, 5.633, 24.438], [4.55, 0.565, 21.196], [7.078, 0.026, 20.951], [4.218, 9.169, 19.428], [9.573, 0.384, 23.332], [3.207, 9.135, 23.052], [2.883, 0.384, 24.867], [3.208, 5.634, 23.051], [0.482, 2.131, 22.85], [8.139, 0.382, 24.86], [4.324, 0.384, 23.344], [10.289, 2.399, 19.077], [0.907, 7.655, 17.479], [4.694, 7.958, 17.771], [5.895, 5.692, 20.724], [4.324, 3.885, 23.341], [3.747, 3.992, 18.481], [3.439, 0.479, 19.395], [0.416, 3.014, 13.563], [0.484, 9.128, 22.85], [8.456, 2.132, 23.044], [1.736, 2.132, 24.436], [2.882, 7.383, 24.866], [0.15, 9.115, 20.556], [2.636, 2.436, 20.112], [2.836, 2.39, 13.811], [2.034, 4.824, 20.171], [0.858, 9.545, 16.959], [4.15, 10.204, 15.388], [2.587, 10.349, 15.365], [1.619, 6.406, 14.372], [2.91, 5.516, 14.358], [0.52, 5.931, 13.433], [5.915, 6.471, 13.238], [2.458, 9.189, 11.546], [5.206, 4.789, 17.11], [4.315, 4.076, 20.97], [4.723, 1.077, 14.982], [9.151, 5.67, 19.509], [4.565, 9.118, 14.425], [4.559, 3.63, 15.632], [1.662, 0.032, 20.256], [9.398, 6.775, 17.079], [4.588, 9.772, 16.78], [8.682, 5.446, 16.534], [1.538, 0.38, 16.51], [6.583, 1.803, 17.966], [9.179, 4.234, 17.326], [3.189, 3.882, 19.886], [2.289, 7.754, 14.003], [9.606, 4.306, 13.159]]}, "structure_after_r2SCAN": {"cell_angstrom": [10.5, 10.5, 30.0], "elements": "O O Si O O O O O O O Si O O O Si Si O O Si Si O O Si Si O O Si O Si Si O Si Si Si Si Si O Si Si O Si O Si O O O O O Si O O O O O O Si O O O O O O O Si O O Si O O O O O O Hf Hf Hf O O O Hf O O O O O Hf O O O Hf Hf Hf O O O Hf O O O O O Hf O O O O O O O Hf O O O O Hf O Hf O O Hf Hf O O O Hf O O O O O Hf O Hf Hf Hf Hf O Hf O O O Hf O Hf O O O O P O P O O O O Zr O O O O O O O O P P P O P O Zr", "tags": "101000101101001011110110100000111000111111111010111100001000001000010111221122212111221111121222212112122121221211111212211122222221111211122221111111111111111111111111111", "positions_angstrom": [[8.556, 8.895, 9.984], [10.096, 2.97, 6.057], [1.168, 10.064, 11.31], [10.276, 7.886, 8.18], [8.275, 9.634, 7.536], [0.673, 5.413, 7.298], [7.982, 4.512, 10.451], [6.567, 9.819, 5.392], [1.106, 6.185, 9.749], [1.372, 1.093, 11.868], [7.968, 6.648, 6.406], [5.004, 6.26, 15.905], [10.433, 0.871, 7.601], [6.603, 4.826, 8.398], [6.358, 7.297, 11.941], [10.237, 1.318, 6.046], [5.276, 2.826, 13.094], [8.148, 0.153, 12.014], [7.934, 1.683, 11.577], [2.117, 5.204, 10.644], [8.426, 7.992, 5.55], [3.77, 2.195, 11.001], [5.228, 2.751, 11.479], [3.906, 7.888, 7.956], [3.09, 6.425, 11.259], [9.047, 0.356, 5.422], [1.273, 0.52, 8.432], [5.052, 3.951, 6.576], [8.095, 9.594, 5.924], [8.754, 8.41, 8.488], [5.419, 4.213, 10.8], [3.53, 8.0, 11.023], [3.117, 2.731, 9.591], [2.573, 0.771, 5.892], [4.541, 2.48, 7.027], [5.128, 10.182, 6.057], [0.469, 0.979, 15.562], [1.73, 2.546, 12.62], [8.732, 9.237, 11.553], [7.724, 8.131, 12.241], [6.554, 5.046, 9.999], [4.88, 8.12, 11.997], [4.333, 2.343, 14.299], [2.818, 4.317, 9.468], [2.103, 3.957, 11.784], [2.347, 10.496, 7.328], [8.231, 2.787, 12.714], [4.578, 6.407, 7.807], [9.244, 3.578, 10.018], [10.262, 4.155, 11.111], [6.416, 6.591, 10.486], [8.902, 2.014, 10.305], [7.896, 7.128, 7.975], [5.435, 1.147, 6.739], [3.135, 2.264, 6.231], [9.962, 4.317, 7.019], [6.404, 1.761, 11.028], [4.354, 2.448, 8.633], [2.32, 7.533, 7.717], [6.473, 6.124, 6.048], [8.878, 5.3, 6.296], [1.109, 0.936, 5.211], [4.003, 8.357, 9.511], [0.96, 6.769, 8.192], [9.624, 3.639, 8.466], [4.681, 8.892, 6.942], [5.628, 5.337, 7.199], [1.828, 1.901, 9.112], [3.78, 10.468, 5.133], [10.332, 9.296, 11.887], [6.807, 0.661, 16.53], [0.991, 10.056, 9.68], [5.778, 5.262, 22.553], [7.033, 1.76, 24.134], [0.665, 1.531, 20.368], [8.77, 3.301, 18.902], [8.502, 5.264, 22.739], [5.779, 1.76, 22.552], [5.741, 0.011, 24.509], [4.366, 6.806, 14.074], [5.74, 7.016, 24.508], [1.104, 6.956, 19.201], [9.908, 7.075, 21.034], [7.035, 3.547, 20.248], [0.486, 3.512, 24.5], [9.618, 7.012, 23.027], [6.742, 3.072, 17.458], [2.936, 7.494, 17.189], [9.528, 8.56, 18.782], [5.887, 8.624, 20.399], [6.317, 1.395, 20.538], [7.036, 8.758, 24.134], [7.218, 6.913, 20.355], [3.254, 1.763, 22.748], [5.782, 8.757, 22.551], [9.616, 3.512, 23.026], [0.487, 0.011, 24.501], [8.756, 5.119, 14.832], [8.503, 8.761, 22.74], [2.205, 0.643, 17.438], [6.63, 8.309, 18.314], [4.366, 7.015, 23.038], [1.194, 6.026, 15.658], [8.183, 7.01, 24.557], [2.928, 3.512, 24.56], [4.717, 6.941, 21.01], [5.74, 3.514, 24.509], [9.926, 0.04, 20.909], [8.181, 3.512, 24.553], [1.778, 8.761, 24.134], [10.001, 3.444, 20.84], [0.486, 7.012, 24.501], [7.353, 5.577, 16.96], [5.348, 1.3, 18.619], [0.311, 5.412, 20.382], [7.721, 1.412, 18.841], [8.238, 7.145, 18.553], [0.529, 5.256, 22.544], [5.28, 5.897, 18.549], [1.78, 5.26, 24.133], [7.035, 5.262, 24.134], [4.598, 0.186, 20.836], [7.126, -0.316, 20.714], [4.263, 8.77, 19.163], [9.617, 0.013, 23.028], [3.251, 8.764, 22.748], [2.927, 0.012, 24.563], [3.252, 5.264, 22.747], [0.526, 1.76, 22.546], [8.183, 0.01, 24.556], [4.367, 0.013, 23.04], [10.3, 2.067, 18.771], [1.026, 7.341, 17.196], [4.836, 7.722, 17.427], [5.932, 5.374, 20.439], [4.368, 3.514, 23.037], [3.834, 3.707, 18.249], [3.514, 0.102, 18.912], [0.441, 2.935, 13.517], [0.528, 8.757, 22.546], [8.499, 1.761, 22.74], [1.78, 1.761, 24.132], [2.926, 7.012, 24.562], [0.278, 8.781, 20.293], [2.718, 2.054, 19.788], [2.853, 2.23, 13.737], [2.07, 4.418, 19.932], [0.795, 9.222, 16.693], [4.124, 10.026, 15.421], [2.59, 10.103, 15.207], [1.727, 6.136, 14.218], [3.024, 5.263, 14.101], [0.613, 5.797, 13.253], [6.065, 6.288, 13.164], [2.472, 9.104, 11.553], [5.325, 4.5, 16.945], [4.358, 3.702, 20.718], [4.725, 0.769, 14.754], [9.161, 5.314, 19.241], [4.71, 8.748, 14.828], [4.615, 3.277, 15.571], [1.764, -0.343, 19.914], [9.485, 6.546, 16.86], [4.431, 9.878, 16.925], [8.755, 5.242, 16.331], [1.383, 0.093, 16.248], [6.658, 1.514, 17.688], [9.297, 3.986, 17.005], [3.245, 3.51, 19.626], [2.365, 7.526, 13.994], [9.619, 4.196, 13.062]]}, "run_times": ["melt and quench of 2 cells with the learned potential PET-MAD, 64 runs (171 atoms): 2,041 to 5,690 s each on 4 vCPUs (AMD EPYC, Intel Xeon).", "r²SCAN relaxation, 128 runs (171 atoms): 149 to 889 s each on 16 vCPUs (AMD EPYC, Intel Xeon).", "HSE06 single point, 4 runs (171 atoms): 454 to 640 s each on 16 vCPUs (AMD EPYC, Intel Xeon)."]}